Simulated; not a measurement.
{"formula": "Mn2Pd4Pt3", "space_group": "C2/m", "property": "magnetocrystalline anisotropy and orbital moments", "method": {"name": "r²SCAN with spin–orbit coupling, in the projected form, by second variation, summed by tetrahedra", "program": "dft", "known_error": "On 20 ferromagnetic metals in our tests, given their measured structures and orders, it had the measured easy direction for 16 and the anisotropy constant within a factor of two for 10, but another order can reverse its sign. r²SCAN has no unique form for spins that can tilt. On 60 random magnets with small cells, in the DFT code but with smearing, older PAW data and coarser k-meshes, the spin–orbit part in its multicollinear form, which we trust less, differed from the projected form's by a median of 21%, and had the other sign for 6. In the projected form, second variation came within 10% of self-consistent runs for 56 of the 58 of those that had both."}, "notes": ["In the calculated order, spins are opposed in all of the Mn–Mn pairs at 3.89 Å and in none at 3.94 Å. The real crystal's pattern can be another.", "With so heavy an element, second variation can be a third off a self-consistent result.", "The anisotropy is for 0 K, and includes the dipolar energy. We haven't tested the orbital moments against measurements.", "An element's sites are numbered as they come in the structure.", "The remaining notes are on the crystal's structure and ground state.", "r²SCAN can give a metal moments that are too large, or that the real one lacks, and can choose the wrong order."], "values": {"anisotropy_constant_MJ_per_m3": 2.14, "anisotropy_energy_meV_per_magnetic_atom": 0.9, "easy_axis": "[0.21 0 1]", "hard_axis": "[1 0 0.09]", "direction_is_clear_of_the_k_point_error": true, "orbital_moments_μB": {"spins along [0.21 0 1]": {"Mn": 0.019, "Pd1": 0.008, "Pd2": -0.01, "Pt2": 0.03}, "spins along b": {"Mn": 0.029, "Pd1": 0.0, "Pd2": 0.006, "Pt2": 0.019}}}, "structure": {"cell": {"a": 8.696, "b": 3.944, "c": 8.253, "beta": 107.93}, "sites": [["Mn", "4i", 0.335, 0, 0.7783], ["Pd", "4i", 0.0045, 0, 0.6685], ["Pd", "4i", 0.3328, 0, 0.1084], ["Pt", "2a", 0, 0, 0], ["Pt", "4i", 0.3317, 0, 0.4472]], "relaxed_in": "r²SCAN", "starting_structure": "a calculated one from the Alexandria database"}, "ground_state": {"method": "r²SCAN", "program": "dft", "energy_above_hull_meV_per_atom": 34, "magnetic_order": "antiferromagnetic"}, "notes_on_the_results": {"notes": ["Spin–orbit coupling is added to the collinear state by second variation. In r²SCAN the spin moments within atomic spheres are Mn ±4.14, Pd1 ±0.04 μB.", "The easiest direction is [0.21 0 1]. Spins along b cost 0.90 meV per magnetic atom more, and along [1 0 0.09], the hardest, 2.67. The barrier between the first two is K = 2.14 MJ/m³, to within about 0.24 from the k-points and how they are summed.", "In meV per magnetic atom, the energy along b less that along [0.21 0 1] is made of +0.79 from spin–orbit coupling in second variation with smearing, +0.20 from removing the smearing and −0.09 from the dipolar fields between the atoms (without a sample's shape). Half the change in each element's spin–orbit energy is Mn −0.22, Pd +0.22, Pt +0.73. That splits what two elements cause together equally between them, and would add up to the first part if second order were exact.", "Orbital moments are means over a site's atoms, projected on orthogonalised (Löwdin) atomic orbitals, in second variation, and positive where parallel to the atom's spin.", "The dipolar part is summed over the spin density of the run without spin–orbit coupling. It leaves out each atom's field on itself, taking an atom to be all the points that lie nearest to it.", "In its projected form, r²SCAN sees the spin density only along the direction that is being tested, so a tilt of the spins away from that direction has no exchange field.", "The finest k-mesh has 8,100 points. The directions' energies are summed on it by tetrahedra, which have no smearing but converge more slowly with the k-mesh. The density, the spin and orbital moments and the elements' shares have a Gaussian smearing of 0.1 eV. The PAW data and the cutoff, of 627 eV, are the defaults of the DFT code."]}, "run_times": {"this_property": ["r²SCAN single point (9 atoms, 300 k-points, spin-polarised): 53 s on 8 vCPUs (Intel Xeon).", "NumPy and SciPy, dipolar sum over the spin density: 6 s on 8 vCPUs (Intel Xeon).", "r²SCAN single point with force-theorem magnetic anisotropy, continued from the converged state, 3 runs (9 atoms, 300 k-points, spin-polarised): from 2.5 min to 28 min (8,100-point k-mesh for the non-self-consistent bands) on 8 vCPUs (Intel Xeon), summing to 42 min.", "Together these used 5.7 vCPU-hours."]}}